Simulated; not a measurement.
{"formula": "BiSnSbO6", "space_group": "P-31c", "property": "point defect", "of": {"defect": "Sb vacancy"}, "method": {"name": "r²SCAN supercell at one k-point, searched from several starting structures in PBEsol, corrected for its size, and set against HSE06's band edges", "program": "VASP 6.6.1, with our DFT code for the band edges and the permittivity, and pydefect 0.10.1 for the correction"}, "notes": ["Charges from +3 to −5 were calculated, in a supercell of 72 atoms whose images lie 9.9 Å apart. There, at one mean-value k-point, away from Γ, VASP relaxed 73 defect structures with PBEsol, and then, with r²SCAN, the best at each charge that the defect held. A relaxation stops, often at its first step in the second functional, once it is predicted to gain under 4 meV more in the first or 8 meV in the second, and that gain is counted. One that runs out of steps may have up to 50 meV left. The size correction (after Kumagai and Oba) uses a static permittivity of 23 to 24 by axis.", "The remaining notes are on the crystal's structure and ground state.", "With spin–orbit coupling a gap in r²SCAN is usually too narrow, so it needn't be nearer the real one than the gap without."], "caution": "Some of these results are doubtful; see the notes after them.", "structure": {"cell": {"a": 5.359, "c": 9.925}, "sites": [["Bi", "2b", 0, 0, 0], ["Sn", "2c", "1/3", "2/3", 0.25], ["Sb", "2d", "2/3", "1/3", 0.25], ["O", "12i", 0.0104, 0.3699, 0.6395]], "relaxed_in": "r²SCAN", "starting_structure": "a calculated one from the Alexandria database"}, "values": {"host_band_gap_eV": 3.44, "stable_charges": null, "transition_levels": [{"charges": "+2/+1", "above_valence_band_eV": null, "below_conduction_band_eV": null}, {"charges": "+1/0", "above_valence_band_eV": null, "below_conduction_band_eV": null}, {"charges": "0/-2", "above_valence_band_eV": 0.95, "below_conduction_band_eV": 2.49}, {"charges": "-2/-3", "above_valence_band_eV": 1.17, "below_conduction_band_eV": 2.28}, {"charges": "-3/-5", "above_valence_band_eV": 1.46, "below_conduction_band_eV": 1.98}], "formation_energy_with_fermi_level_at_valence_band_top_eV": {"+3": 7.75, "+2": 7.1, "+1": null, "0": 7.86, "-1": 8.81, "-2": 9.76, "-3": 10.92, "-5": 13.85}, "formation_energy_with_fermi_level_in_mid_gap_eV": 5.25, "growth_for_these_energies": {"favours_the_defect": "most", "chemical_potentials_from_elements_at_0_K_eV": {"Sb": -2.97}, "in_equilibrium_with": ["the phases into which the crystal would decompose, in its place", "O₂ gas at 1000 K and 1 bar", "solid SnO₂ from the Materials Project", "solid BiSbO₄ from the Materials Project", "solid Bi₂Sn₂O₇ from OQMD"]}, "opposite_growth": {"chemical_potentials_from_elements_at_0_K_eV": {"Sb": -0.21}, "in_equilibrium_with": ["the phases into which the crystal would decompose, in its place", "solid SnO₂ from the Materials Project", "solid BiSbO₄ from the Materials Project", "solid Bi₂Sn₂O₇ from OQMD", "solid Sb₂O₃ from the Materials Project"], "adds_to_formation_energy_eV": 2.76}, "unpaired_electrons": {"+2": 1, "0": 1, "-2": 1, "-3": 0, "-5": 0}}, "ground_state": {"method": "r²SCAN", "program": "our DFT code", "energy_above_hull_meV_per_atom": 29, "magnetic_order": "none"}, "notes_on_the_results": {"notes": ["Aligned by the mean electrostatic potential, HSE06's valence-band top lies 0.48 eV below r²SCAN's, and its conduction-band bottom 0.21 eV above r²SCAN's, whose gap is 2.75 eV with the supercell's settings. These values leave out spin–orbit coupling, which narrows the ground state's gap by 0.38 eV. Unless it is said below, a deep level stays put while those edges move, so its depth changes by that edge's shift.", "The level (+1/0) isn't given: a further electron may well be held like the one before it, but this method can't show how deeply. Whatever that state's energy, the charges +2 and 0 cross 0.38 eV above the valence-band top and 3.06 eV below the conduction-band bottom. The charge of 0 may not be stable at all, since the state at a charge of +1 may lie lower. The level (0/−2) takes more than one electron at once, but there the charge −1 lies 0.00 eV higher, so near that a negative U isn't shown. The level (−3/−5) takes more than one electron at once (negative U), and there the charge −4 lies 0.13 eV higher with its hole self-trapped (and its self-interaction taken out).", "At a charge of −5, its 6 nearest O (at first 1.99 Å away) move about 0.25 Å outwards. At a charge of −3, its 6 nearest O (at first 1.99 Å away) move by up to 0.3 Å outwards and 0.2 Å inwards, and two O have formed a bond of 1.46 Å. At a charge of −2, with one unpaired electron and 88% of the atoms' spin on two O, its 6 nearest O (at first 1.99 Å away) move by up to 0.3 Å outwards and 0.3 Å inwards, and two O have formed a bond of 1.36 Å. At a charge of 0, with one unpaired electron and 66% of the atoms' spin on two O, one O atom nearby moves 2.0 Å, into the empty site, and then has 2 O at 1.39 Å. At a charge of +2, with one unpaired electron and 83% of the atoms' spin on five O, one O atom nearby moves 2.7 Å, into the empty site, and then has 1 O at 1.43 Å, while 2 other O atoms move 2.6 Å, and 6 atoms have between them formed 3 O–O bonds of 1.43 Å.", "These energies put the crystal 29 meV per atom above its competing phases of other formulas, which is within the functional's error, so it is taken as level with them, which narrows the chemical potentials' range or fixes them.", "The following capture's numbers are only for information, and aren't settled, since one of its two states is never stable. At a charge of −4 the defect can capture an electron from the conduction-band bottom, which frees 2.11 eV. The atoms then move, by 4.0 amu^½ Å in mass-weighted distance, and give 1.21 eV to phonons, so the emission peaks at 0.90 eV. Of that relaxation, 0.40 eV is the correction for the cell's size, mostly for the ions' polarisation beyond it. The motion and its forces are only those within the cell. By the forces that set off that motion, the phonons' mean energy is 40 meV, and so the Huang–Rhys factor is 30. That makes the band 0.52 eV wide at half its height in the cold, and 0.64 eV at 300 K. The two states' parabolas cross 0.17 eV up, which is the classical barrier to capture without light. Any error in HSE06's gap passes into these energies. This capture is at the level (−4/−5), 1.33 eV above the valence-band top and 2.11 eV below the conduction-band bottom. That isn't among the levels above, since the state at a charge of −4 misses being stable by 0.13 eV where it comes nearest. In that state the hole traps itself. 80% of its orbital is on one O. The O's bond to Sn, of 1.96 Å, lengthens by 0.07 Å, and its bond to Bi, of 2.07 Å, lengthens by 0.27 Å.", "At a charge of −3 or above, the vacancy's holes can bond the anions around it in many ways. So further starting structures brought those anions together, or moved one towards the empty site. The most promising new structures, if any, were also relaxed in r²SCAN, and count where it finds them clearly lower. A still lower one isn't ruled out. At a charge of −5 the correction for the cell's size is 3.5 eV. It takes the charge as a point, and hasn't been tested here at so high a charge, so what rests on that state is less sure than usual.", "These further numbers aren't settled. A state at a charge of +1 isn't counted, since this method can't put a further, loosely held hole on the same footing as the trapped first one. If it is counted, then by r²SCAN's own states, at +3, +2, +1, 0, −1, −2, −3, −4 and −5, without the trapped one, the metastable (+2/+1) lies 0.58 eV above the valence-band top.", "There is only a bound on the energy at a charge of +1, so the levels on either side aren't settled. With the Fermi level at the conduction-band bottom, Sn on Sb's site and a distant vacancy of Sn together cost 1.6 eV less, so there this vacancy may turn into such a pair.", "These numbers aren't settled, and are only for information. The charges that came out stable are +2, 0, −2, −3 and −5. With the Fermi level at the valence-band top, the formation energy came out at 10.50 eV or less at a charge of +1. A bound isn't a run's energy, but that of the next charge with a weakly bound carrier added. Counted from the valence-band top, the runs put the level (+2/0) at 0.38 eV.", "With the Fermi level at the valence-band top, the formation energy is 12.52 eV at a charge of −4. By these runs that charge is never stable.", "O₂ is taken as no richer than at 1000 K and 1 bar, and all else is at 0 K. With the Fermi level less than 0.67 eV below the conduction-band bottom its energy is below zero, so it would form until it had pushed the Fermi level back.", "The size correction reaches 3.5 eV, so the energy at a charge of −3 and −5 is less sure. Only the nearest neighbours are listed, so longer bonds may be left out. In such a compound of Bi, HSE06's gap may be too wide as well as too narrow, and the levels' depths err with it. The edges' error also passes into the formation energies of charged states, and of those with a shallow or localised carrier.", "The remaining notes are on the crystal's structure and ground state.", "Without spin–orbit coupling, a wide gap in r²SCAN of an oxide of Bi is typically within about 10% of the measured edge of absorption."], "on_the_method": {"known_error": "This sort of defect wasn't checked systematically, but donors' levels deeper than 0.1 eV were 0.4 eV from measured ones on average, and anion vacancies' 0.6 eV; formation energies were 0.5 eV off for Schottky and Frenkel pairs, nearly all in halides, and a like calculation of neutral oxygen vacancies was 0.8 eV off."}}, "run_times": {"this_property": ["Our DFT code, r²SCAN single point (18 atoms, 48 k-points): 13 s on 4 vCPUs (AMD EPYC).", "Our DFT code, HSE06 single point (18 atoms, 48 k-points): 42 s on 16 vCPUs (AMD EPYC).", "Our DFT code, r²SCAN single point with band energies (18 atoms, 75 k-points, bands at 4 k-points): 10 s on 4 vCPUs (AMD EPYC).", "Our DFT code, r²SCAN DFPT Γ-point phonons, permittivity and Born charges with their ground state (18 atoms, 48 k-points, further k-points of its own for the field's response): 47 s on 16 vCPUs (AMD EPYC).", "pydefect, finite-size charge corrections, 88 runs: 2 to 4 s each on 4 vCPUs, summing to 3.3 min.", "Its runs, timed or not, include those on the perfect crystal, and any on an element, but not those behind its hull of competing phases."]}}